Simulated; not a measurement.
{"formula": "TlAsTe2", "space_group": "R3m", "property": "a calculation that gave no result", "of": {"calculation": "an absorption spectrum with spin–orbit coupling", "settings": {"gap": "HSE06", "wavelength": 589, "thickness": 500}}, "method": {"name": "an absorption spectrum with spin–orbit coupling, for the crystal as relaxed in r²SCAN+rVV10", "program": "dft"}, "notes": ["The remaining notes are on the crystal's structure and ground state.", "The ground state's two gaps alone don't show whether spin–orbit coupling has inverted the bands.", "With spin–orbit coupling a gap in r²SCAN+rVV10 is usually too narrow, unless the bands are inverted, so it needn't be nearer the real one than the gap without."], "caution": "The crystal's structure or ground state is in some doubt; see the notes after the results.", "structure": {"cell": {"a": 4.17, "c": 24.237}, "sites": [["Tl", "3a", 0, 0, 0], ["As", "3a", 0, 0, 0.1698], ["Te", "3a", 0, 0, 0.5715], ["Te", "3a", 0, 0, 0.7708]], "relaxed_in": "r²SCAN+rVV10", "starting_structure": "a calculated one from the Alexandria database"}, "ground_state": {"method": "r²SCAN+rVV10", "program": "dft", "energy_above_hull_meV_per_atom": 23, "magnetic_order": "none"}, "notes_on_the_results": {"notes": ["With spin–orbit coupling r²SCAN's bands have no gap, against 0.34 eV without it, and a metal's spectrum with the coupling hasn't been set up here.", "The remaining notes are on the crystal's structure and ground state.", "Another structure of this formula, one built by analogy with a form of TlSbTe₂, in space group R-3m, lies 6 meV per atom below the crystal.", "In r²SCAN+rVV10, a gap as narrow as this crystal's is often half the real one, or less."]}, "run_times": {"this_calculation": ["r²SCAN single point, 2 runs (4 atoms): 6 s (100 k-points) and 8 s (392 k-points) on 4 vCPUs (Intel Xeon).", "r²SCAN single point with band energies, 3 runs (4 atoms, 242 k-points): from 9 s (bands at 11 k-points) to 40 s (bands at 151 k-points) on 4 vCPUs (Intel Xeon), summing to 66 s.", "r²SCAN+SOC single point with band energies (4 atoms, 196 k-points, with a search for the band edges over many further k-points): 12 s on 16 vCPUs (Intel Xeon).", "Together these used 8.5 vCPU-minutes."]}}